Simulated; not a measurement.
{"material": "amorphous SiO₂/largely crystalline HfO₂ with an oxide layer of 75% La and 25% B", "family": "dipole layers between amorphous silica and largely crystalline hafnia", "design": {"dopant": "B", "codopant": "La", "share": 75}, "added_cations_1e14_per_cm2": {"B": 1.81, "La": 5.44}, "method": "Learned potentials made this structure. NEP89 quenched the two films, and PET-MAD relaxed them, and then, with every mass set to 25 u, melted the middle of the stack at 5000 K, held it at 3200 K for 4.5 ps, cooled it to 1400 K in 9 ps and then to 100 K, and relaxed it. r²SCAN at 500 eV (PAW, Γ point, dipole correction) then relaxed it for up to 12 steps, towards 0.12 eV/Å. Atoms tagged 0 stayed where the potentials put them, and those tagged 2 moved as one body. The undoped stacks' and crystalline oxides' values were calculated beforehand in the DFT code, with the same PAW files. A threshold shift is the vacuum step of a blank, which is the same stack with a layer of HfO₂, less this stack's.", "check_against_measurements": "This method missed its check: for six elements, differences between mean shifts were 0.32 V off, where 0.25 was allowed and predicting no change gives 0.44. That supports a large change's direction, and not its size. The other quantities are unchecked.", "limits": "There is no silicon channel, gate metal or fixed charge, and the layer was put at the interface by hand. The potentials have no explicit long-range electrostatics. PET-MAD's energies favour large dipoles more than r²SCAN's do, so it probably exaggerates differences between layers. The slab's free faces can set its gap. The melt's height is fixed by an assumed volume for each oxide, which the added thickness mostly repeats.", "note": "This is one small glass. Its step scatters from glass to glass by 0.6 to 1.2 V, depending on the layer, so only the mean of many is a prediction. A state's shares are as the DFT code divides it among the atoms, and another division would give other shares.", "zero_of_the_shifts": "The blank only adds HfO₂ to HfO₂, which should shift nothing, yet its vacuum step lies 0.26 ± 0.05 V from that of the stack with no layer, for an unknown cause. So the zero of these shifts is unsure by about that much, and those from the blank were mostly more negative than the measured ones.", "threshold_shift_of_all_cells_V": {"mean": -0.609, "standard_error": 0.068, "cells": 127, "mean_from_the_stack_with_no_layer": -0.345}, "r2SCAN": {"vacuum_step_hafnia_less_silica_eV": -1.264, "slab_gap_eV": 4.296, "highest_filled_state_shares": {"O": 0.95, "Si": 0.01, "Hf": 0.02, "B": 0.0, "La": 0.02}, "lowest_empty_state_shares": {"O": 0.4, "Si": 0.0, "Hf": 0.6, "B": 0.0, "La": 0.0}, "threshold_shift_V": -0.739, "largest_force_left_eV_per_angstrom": 0.072, "dopants": {"B": {"effective_coordination_number": 2.96, "oxygen_bond_angstrom": 1.372, "share_of_its_oxygens_on_Si": 0.0, "share_of_its_oxygens_on_Hf": 0.6}, "La": {"effective_coordination_number": 5.54, "oxygen_bond_angstrom": 2.421, "share_of_its_oxygens_on_Si": 0.5, "share_of_its_oxygens_on_Hf": 0.45}}, "Si_O_Si_bridges": 43, "oxygens_on_one_Si": 10, "O_O_bonds": 0}, "structure_from_the_learned_potentials": {"cell_angstrom": [10.5, 10.5, 30.0], "elements": "O O Si O Si Si Si O O O O Si O O O O O O O Si O Si O Si O Si Si O O Si O Si O O O O O Si O O Si O Si Si O O Si O O O O Si Si O O O Si O Si O O O O O O O O Si O Si Si O Hf O O Hf O Hf O O Hf O Hf O O O O O Hf Hf O O Hf O O O O Hf O O Hf O O O O O O O Hf Hf O O O O Hf O Hf O Hf Hf O O Hf Hf Hf O O Hf O O Hf O Hf O O O O Hf O Hf O O O O B La O La O O O O O O O O B La La O La La O O", "tags": "01110001101101101001010101101101101111000100010111111011000110001001110122111111122221211221121121211211112212212122222112221121222221112211212111111111111111111111", "positions_angstrom": [[1.367, 3.552, 9.271], [10.492, 3.224, 11.625], [6.899, 4.804, 9.828], [6.432, 5.653, 11.155], [2.68, 0.043, 7.476], [1.785, 3.06, 7.775], [7.221, 2.867, 6.16], [2.828, 2.207, 13.81], [9.33, 0.264, 10.839], [1.906, 1.447, 7.708], [7.816, 8.839, 11.523], [4.471, 8.56, 12.499], [5.672, 4.278, 8.863], [0.828, 9.35, 12.137], [5.829, 9.253, 13.062], [3.459, 10.0, 8.822], [6.444, 4.753, 13.806], [0.466, 3.497, 6.85], [2.461, 7.602, 8.801], [4.529, 1.107, 16.575], [6.526, 1.433, 5.758], [3.428, 6.162, 13.48], [8.234, 2.994, 7.512], [7.824, 10.205, 10.672], [9.153, 5.465, 6.782], [7.385, 8.626, 13.067], [6.754, 2.389, 11.695], [6.089, 9.77, 6.992], [5.22, 2.619, 12.303], [3.643, 3.051, 12.674], [8.081, 5.749, 9.1], [0.368, 10.243, 10.832], [2.747, 3.01, 11.336], [5.876, 3.805, 6.373], [1.101, 8.316, 14.645], [3.59, 4.601, 13.147], [7.422, 7.058, 13.307], [1.269, 2.742, 10.723], [10.291, 7.312, 8.095], [7.688, 7.738, 7.57], [4.943, 3.433, 7.683], [8.257, 9.439, 14.131], [8.811, 6.591, 7.903], [9.366, 3.856, 6.63], [3.839, 0.305, 6.328], [4.007, 8.608, 10.945], [5.399, 0.698, 6.725], [2.978, 1.449, 16.313], [0.587, 1.167, 15.289], [8.65, 5.012, 12.285], [7.153, 7.153, 16.505], [1.952, 2.077, 15.228], [9.336, 3.616, 12.753], [5.242, 8.067, 8.782], [8.015, 2.502, 12.804], [7.274, 3.341, 10.497], [3.756, 8.474, 9.354], [8.5, 3.417, 5.24], [6.584, 8.789, 8.16], [6.802, 0.827, 11.261], [1.507, 3.518, 15.843], [1.533, 9.385, 7.179], [3.312, 3.668, 7.473], [7.314, 9.8, 9.209], [4.658, 6.991, 12.858], [0.505, 9.265, 9.572], [5.182, 1.82, 7.915], [1.722, 8.468, 13.183], [3.184, 6.668, 19.049], [7.16, 5.607, 12.65], [1.046, 8.33, 8.358], [1.207, 1.109, 10.631], [8.384, 9.677, 23.226], [4.886, 0.613, 24.753], [1.37, 9.373, 20.999], [1.4, 0.002, 19.253], [8.288, 6.879, 20.878], [4.765, 5.373, 19.442], [8.183, 1.72, 20.247], [4.909, 9.421, 21.086], [10.204, 2.734, 20.57], [10.131, 5.545, 22.944], [1.379, 4.426, 23.23], [3.134, 0.289, 22.941], [3.132, 5.537, 22.935], [10.317, 1.352, 18.872], [10.134, 0.294, 22.933], [4.631, 10.021, 16.971], [1.384, 5.518, 19.188], [6.633, 7.013, 24.326], [1.381, 0.611, 24.754], [10.066, 6.564, 19.152], [4.782, 0.153, 19.185], [1.379, 3.053, 24.704], [3.145, 4.137, 19.135], [10.134, 4.037, 18.992], [4.878, 3.055, 24.708], [8.437, 5.417, 19.4], [3.131, 3.011, 22.748], [7.828, 2.87, 15.902], [6.588, 2.909, 20.675], [8.38, 5.865, 24.76], [2.987, 1.244, 19.136], [1.425, 6.111, 17.26], [9.449, 7.011, 15.894], [1.319, 1.584, 20.9], [10.132, 8.268, 22.747], [6.632, 8.266, 22.743], [6.673, 8.212, 20.633], [10.133, 7.015, 24.332], [4.883, 5.864, 24.749], [4.996, 6.881, 20.777], [10.134, 3.018, 22.746], [6.852, 6.924, 18.866], [3.133, 7.01, 24.322], [3.133, 8.262, 22.739], [10.134, 1.761, 24.328], [6.634, 0.294, 22.936], [6.634, 1.759, 24.331], [3.05, 2.699, 20.595], [8.431, 4.141, 21.068], [8.384, 0.612, 24.754], [1.382, 9.676, 23.225], [3.133, 1.76, 24.332], [10.095, 7.967, 20.644], [1.336, 4.115, 21.008], [8.382, 8.307, 24.699], [3.175, 7.97, 20.682], [4.882, 8.305, 24.697], [8.385, 3.053, 24.701], [4.882, 4.422, 23.229], [6.634, 5.541, 22.938], [8.383, 4.428, 23.231], [3.232, 6.337, 15.057], [6.566, 4.262, 19.16], [1.45, 9.576, 17.401], [1.385, 8.305, 24.698], [4.884, 9.676, 23.225], [5.027, 1.648, 20.608], [8.505, 0.097, 19.064], [1.385, 5.864, 24.755], [3.271, 9.23, 19.142], [6.628, 3.015, 22.75], [6.65, 9.697, 19.138], [8.405, 6.481, 16.524], [9.881, 2.789, 16.796], [8.392, 9.444, 21.07], [3.07, 7.983, 16.938], [5.219, 6.082, 17.413], [4.842, 4.148, 21.124], [5.319, 1.762, 15.305], [5.282, 1.747, 17.882], [3.205, 9.166, 13.317], [9.984, 9.256, 19.06], [8.382, 5.278, 17.214], [1.404, 6.868, 20.783], [6.387, 6.769, 17.576], [7.361, 0.957, 14.869], [10.127, 9.391, 16.062], [9.96, 3.799, 14.201], [0.788, 5.668, 15.117], [6.069, 4.139, 15.922], [2.046, 6.855, 12.787], [8.489, 0.389, 17.046]]}, "structure_after_r2SCAN": {"cell_angstrom": [10.5, 10.5, 30.0], "elements": "O O Si O Si Si Si O O O O Si O O O O O O O Si O Si O Si O Si Si O O Si O Si O O O O O Si O O Si O Si Si O O Si O O O O Si Si O O O Si O Si O O O O O O O O Si O Si Si O Hf O O Hf O Hf O O Hf O Hf O O O O O Hf Hf O O Hf O O O O Hf O O Hf O O O O O O O Hf Hf O O O O Hf O Hf O Hf Hf O O Hf Hf Hf O O Hf O O Hf O Hf O O O O Hf O Hf O O O O B La O La O O O O O O O O B La La O La La O O", "tags": "01110001101101101001010101101101101111000100010111111011000110001001110122111111122221211221121121211211112212212122222112221121222221112211212111111111111111111111", "positions_angstrom": [[1.367, 3.552, 9.271], [10.56, 3.245, 11.64], [6.91, 4.8, 9.811], [6.428, 5.65, 11.12], [2.68, 0.043, 7.476], [1.785, 3.06, 7.775], [7.221, 2.867, 6.16], [2.803, 2.264, 13.647], [9.364, 0.296, 10.81], [1.906, 1.447, 7.708], [7.892, 8.833, 11.465], [4.556, 8.613, 12.457], [5.672, 4.278, 8.863], [0.898, 9.404, 12.12], [5.918, 9.292, 13.019], [3.459, 10.0, 8.822], [6.459, 4.796, 13.745], [0.466, 3.497, 6.85], [2.461, 7.602, 8.801], [4.489, 1.278, 16.315], [6.526, 1.433, 5.758], [3.518, 6.198, 13.363], [8.234, 2.994, 7.512], [7.867, 10.217, 10.648], [9.153, 5.465, 6.782], [7.468, 8.644, 13.009], [6.799, 2.4, 11.633], [6.089, 9.77, 6.992], [5.264, 2.647, 12.199], [3.698, 3.086, 12.56], [8.081, 5.749, 9.1], [0.4, 10.27, 10.813], [2.825, 3.022, 11.212], [5.876, 3.805, 6.373], [1.248, 8.388, 14.612], [3.633, 4.649, 12.988], [7.494, 7.079, 13.247], [1.311, 2.748, 10.712], [10.291, 7.312, 8.095], [7.688, 7.738, 7.57], [4.943, 3.433, 7.683], [8.336, 9.511, 14.03], [8.811, 6.591, 7.903], [9.366, 3.856, 6.63], [3.839, 0.305, 6.328], [4.017, 8.663, 10.932], [5.399, 0.698, 6.725], [2.913, 1.478, 16.129], [0.542, 1.279, 15.076], [8.666, 5.027, 12.18], [7.222, 7.454, 16.268], [1.918, 2.157, 15.047], [9.344, 3.645, 12.699], [5.242, 8.067, 8.782], [8.055, 2.521, 12.74], [7.327, 3.332, 10.426], [3.756, 8.474, 9.354], [8.5, 3.417, 5.24], [6.584, 8.789, 8.16], [6.841, 0.828, 11.242], [1.544, 3.61, 15.676], [1.533, 9.385, 7.179], [3.312, 3.668, 7.473], [7.314, 9.8, 9.209], [4.753, 7.04, 12.774], [0.505, 9.265, 9.572], [5.182, 1.82, 7.915], [1.832, 8.538, 13.133], [3.164, 6.898, 18.805], [7.188, 5.629, 12.597], [1.046, 8.33, 8.358], [1.247, 1.122, 10.608], [8.38, 9.93, 22.95], [4.882, 0.866, 24.477], [1.381, 9.617, 20.729], [1.418, 0.226, 18.984], [8.292, 7.115, 20.626], [4.747, 5.631, 19.172], [8.168, 1.977, 19.97], [4.906, 9.679, 20.821], [10.199, 2.972, 20.302], [10.128, 5.798, 22.668], [1.376, 4.679, 22.954], [3.13, 0.542, 22.665], [3.129, 5.79, 22.659], [10.311, 1.554, 18.648], [10.13, 0.547, 22.657], [4.731, 10.207, 16.699], [1.371, 5.744, 18.936], [6.63, 7.266, 24.05], [1.378, 0.864, 24.478], [10.056, 6.793, 18.88], [4.795, 0.387, 18.94], [1.376, 3.306, 24.428], [3.15, 4.369, 18.866], [10.12, 4.26, 18.713], [4.875, 3.308, 24.432], [8.433, 5.655, 19.118], [3.128, 3.264, 22.472], [7.74, 2.905, 15.759], [6.585, 3.174, 20.402], [8.377, 6.118, 24.484], [2.994, 1.472, 18.9], [1.426, 6.322, 17.019], [9.471, 7.093, 15.584], [1.322, 1.847, 20.648], [10.129, 8.521, 22.471], [6.629, 8.519, 22.467], [6.677, 8.446, 20.367], [10.13, 7.268, 24.056], [4.88, 6.116, 24.473], [5.005, 7.137, 20.498], [10.13, 3.271, 22.47], [6.91, 7.2, 18.607], [3.13, 7.263, 24.046], [3.13, 8.516, 22.463], [10.131, 2.014, 24.052], [6.631, 0.547, 22.66], [6.63, 2.012, 24.055], [3.05, 2.942, 20.328], [8.413, 4.396, 20.792], [8.381, 0.865, 24.478], [1.379, 9.93, 22.949], [3.13, 2.013, 24.056], [10.09, 8.187, 20.379], [1.326, 4.367, 20.73], [8.379, 8.56, 24.423], [3.171, 8.219, 20.411], [4.879, 8.558, 24.421], [8.382, 3.306, 24.425], [4.879, 4.675, 22.953], [6.63, 5.794, 22.662], [8.38, 4.682, 22.955], [3.328, 6.357, 14.934], [6.538, 4.502, 18.855], [1.47, 9.767, 17.186], [1.382, 8.558, 24.422], [4.881, 9.929, 22.949], [5.039, 1.908, 20.325], [8.514, 0.31, 18.853], [1.382, 6.117, 24.479], [3.308, 9.464, 18.87], [6.624, 3.268, 22.474], [6.65, 9.938, 18.89], [8.393, 6.656, 16.227], [9.836, 2.91, 16.545], [8.4, 9.691, 20.801], [3.092, 8.174, 16.658], [5.247, 6.406, 17.173], [4.845, 4.414, 20.851], [5.214, 1.945, 15.022], [5.246, 1.994, 17.582], [3.314, 9.232, 13.304], [9.98, 9.459, 18.792], [8.305, 5.467, 16.938], [1.393, 7.113, 20.519], [6.43, 7.062, 17.322], [7.24, 0.952, 14.803], [10.115, 9.458, 15.924], [9.908, 3.898, 14.159], [0.844, 5.753, 14.916], [6.01, 4.209, 15.877], [2.137, 6.939, 12.692], [8.498, 0.51, 16.836]]}, "run_times": ["melt and quench of 2 cells with the learned potential PET-MAD, 64 runs (164 atoms): 2,073 to 5,187 s each on 4 vCPUs (AMD EPYC, Intel Xeon).", "r²SCAN relaxation, 127 runs (164 atoms): 141 to 1,256 s each on 16 vCPUs (AMD EPYC, Intel Xeon).", "HSE06 single point, 4 runs (164 atoms): 614 to 1,033 s each on 16 vCPUs (Intel Xeon)."]}